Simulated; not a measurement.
{"series": "Core levels of the products of the adsorption of Si(nPr)Cl3 on metals with adsorbed O", "what_changes": "the metal, with its usual cover of O", "about": "These values are gathered from the members' own records, and the series may have further members that aren't given here. A pair of members is compared in the methods that have both. The methods disagree on it if two put it in opposite orders, each by more than any stated margin, and it's otherwise too close to tell if one is within that margin. Signs are counted likewise. A percentage is null where the mean size is within the margin. Agreement between methods doesn't show that they're right.", "quantities": [{"quantity": "Si 2p3/2 binding energy from the Fermi level, in eV", "methods_and_checks": ["Plane-wave PAW DFT in VASP 6.6.1, as the difference of total energies with and without a core hole, corrected on a surface for the hole's periodic images. Each functional takes the same structure, which r²SCAN+rVV10 in our DFT code relaxed, mostly from a learned potential's proposal. Each element's binding energies are tied to one measured line, so the functionals' agreement on their size shows little, and it's their changes between members that test them. The runs have a frozen core, and on our test molecules r²SCAN's 2p shifts of Al, Si, P and S were on average 6 to 7% larger than all-electron PySCF's, by up to 0.6 eV, and some metals' were off by as large a share or more. A small shift whose initial- and final-state parts nearly cancel can be off by a larger one. A member with unlike atoms of an element gives the sort that its note names. Unless the quantity names an element, that atom can be of another element from one member to the next, as the one that binds comes first. Outside metals each face has its own zero, its vacuum level, so a change of binding energy between faces includes that of their potentials, and spectra wouldn't show it as it stands. Members can differ in their site and coverage, and their own records have the known errors."], "members": [{"member": "Mo(110), with half a layer of O in threefold hollows (2×1)", "note": "2p3/2 of Si in C3H7Cl2Si, bonded to C and 2 Cl, and to O of the surface; its sort is unchecked against measurements", "r²SCAN": 102.6, "RPBE": 102.47, "PBEsol": 102.41}, {"member": "Ru(0001), with a quarter layer of O in hcp hollows (2×2)", "note": "2p3/2 of Si in C3H7ClSi, bonded to C and Cl, and to O and Ru of the surface; its sort is unchecked against measurements", "r²SCAN": 100.22, "RPBE": 100.25, "PBEsol": 100.29}], "agreement": {"margin": 0.1, "all methods": {"on_each_member's_sign": {"agree": 2, "disagree": 0}, "on_each_pair's_order": {"agree": 1, "disagree": 0}}, "RPBE against r²SCAN": {"on_each_member's_sign": {"agree": 2, "disagree": 0}, "on_each_pair's_order": {"agree": 1, "disagree": 0}, "mean_difference": -0.05, "mean_absolute_difference_as_percent_of_the_mean_size": 0.1, "mean_absolute_difference_in_changes_between_members_as_percent_of_their_mean_size": 6.7}, "PBEsol against r²SCAN": {"on_each_member's_sign": {"agree": 2, "disagree": 0}, "on_each_pair's_order": {"agree": 1, "disagree": 0}, "mean_difference": -0.06, "mean_absolute_difference_as_percent_of_the_mean_size": 0.1, "mean_absolute_difference_in_changes_between_members_as_percent_of_their_mean_size": 10.9}}}, {"quantity": "shift from free Si(nPr)Cl3's Si bonded to C and 3 Cl, in eV", "methods_and_checks": ["Plane-wave PAW DFT in VASP 6.6.1, as the difference of total energies with and without a core hole, corrected on a surface for the hole's periodic images. Each functional takes the same structure, which r²SCAN+rVV10 in our DFT code relaxed, mostly from a learned potential's proposal. Each element's binding energies are tied to one measured line, so the functionals' agreement on their size shows little, and it's their changes between members that test them. The runs have a frozen core, and on our test molecules r²SCAN's 2p shifts of Al, Si, P and S were on average 6 to 7% larger than all-electron PySCF's, by up to 0.6 eV, and some metals' were off by as large a share or more. A small shift whose initial- and final-state parts nearly cancel can be off by a larger one. A member with unlike atoms of an element gives the sort that its note names. Unless the quantity names an element, that atom can be of another element from one member to the next, as the one that binds comes first. Outside metals each face has its own zero, its vacuum level, so a change of binding energy between faces includes that of their potentials, and spectra wouldn't show it as it stands. Members can differ in their site and coverage, and their own records have the known errors."], "members": [{"member": "Mo(110), with half a layer of O in threefold hollows (2×1)", "note": "2p3/2 of Si in C3H7Cl2Si, bonded to C and 2 Cl, and to O of the surface; counted from free Si(nPr)Cl3's Si bonded to C and 3 Cl; its sort is unchecked against measurements", "r²SCAN": -1.2, "RPBE": -1.3, "PBEsol": -1.19}, {"member": "Ru(0001), with a quarter layer of O in hcp hollows (2×2)", "note": "2p3/2 of Si in C3H7ClSi, bonded to C and Cl, and to O and Ru of the surface; counted from free Si(nPr)Cl3's Si bonded to C and 3 Cl; its sort is unchecked against measurements", "r²SCAN": -3.47, "RPBE": -3.41, "PBEsol": -3.17}], "agreement": {"margin": 0.1, "all methods": {"on_each_member's_sign": {"agree": 2, "disagree": 0}, "on_each_pair's_order": {"agree": 1, "disagree": 0}}, "RPBE against r²SCAN": {"on_each_member's_sign": {"agree": 2, "disagree": 0}, "on_each_pair's_order": {"agree": 1, "disagree": 0}, "mean_difference": -0.02, "mean_absolute_difference_as_percent_of_the_mean_size": 3.4, "mean_absolute_difference_in_changes_between_members_as_percent_of_their_mean_size": 7.0}, "PBEsol against r²SCAN": {"on_each_member's_sign": {"agree": 2, "disagree": 0}, "on_each_pair's_order": {"agree": 1, "disagree": 0}, "mean_difference": 0.155, "mean_absolute_difference_as_percent_of_the_mean_size": 6.6, "mean_absolute_difference_in_changes_between_members_as_percent_of_their_mean_size": 12.8}}}, {"quantity": "Cl 2p3/2 binding energy from the Fermi level, in eV", "methods_and_checks": ["Plane-wave PAW DFT in VASP 6.6.1, as the difference of total energies with and without a core hole, corrected on a surface for the hole's periodic images. Each functional takes the same structure, which r²SCAN+rVV10 in our DFT code relaxed, mostly from a learned potential's proposal. Each element's binding energies are tied to one measured line, so the functionals' agreement on their size shows little, and it's their changes between members that test them. The runs have a frozen core, and on our test molecules r²SCAN's 2p shifts of Al, Si, P and S were on average 6 to 7% larger than all-electron PySCF's, by up to 0.6 eV, and some metals' were off by as large a share or more. A small shift whose initial- and final-state parts nearly cancel can be off by a larger one. A member with unlike atoms of an element gives the sort that its note names. Unless the quantity names an element, that atom can be of another element from one member to the next, as the one that binds comes first. Outside metals each face has its own zero, its vacuum level, so a change of binding energy between faces includes that of their potentials, and spectra wouldn't show it as it stands. Members can differ in their site and coverage, and their own records have the known errors."], "members": [{"member": "Mo(110), with half a layer of O in threefold hollows (2×1)", "note": "2p3/2 of Cl, bonded to 3 Mo of the surface; its sort is unchecked against measurements", "r²SCAN": 199.11, "RPBE": 199.14, "PBEsol": 199.2}, {"member": "Ru(0001), with a quarter layer of O in hcp hollows (2×2)", "note": "2p3/2 of Cl, bonded to 3 Ru of the surface; its sort is unchecked against measurements", "r²SCAN": 198.46, "RPBE": 198.55, "PBEsol": 198.62}], "agreement": {"margin": 0.1, "all methods": {"on_each_member's_sign": {"agree": 2, "disagree": 0}, "on_each_pair's_order": {"agree": 1, "disagree": 0}}, "RPBE against r²SCAN": {"on_each_member's_sign": {"agree": 2, "disagree": 0}, "on_each_pair's_order": {"agree": 1, "disagree": 0}, "mean_difference": 0.06, "mean_absolute_difference_as_percent_of_the_mean_size": 0.0, "mean_absolute_difference_in_changes_between_members_as_percent_of_their_mean_size": 9.2}, "PBEsol against r²SCAN": {"on_each_member's_sign": {"agree": 2, "disagree": 0}, "on_each_pair's_order": {"agree": 1, "disagree": 0}, "mean_difference": 0.125, "mean_absolute_difference_as_percent_of_the_mean_size": 0.1, "mean_absolute_difference_in_changes_between_members_as_percent_of_their_mean_size": 10.8}}}, {"quantity": "shift from free Si(nPr)Cl3's Cl bonded to Si, in eV", "methods_and_checks": ["Plane-wave PAW DFT in VASP 6.6.1, as the difference of total energies with and without a core hole, corrected on a surface for the hole's periodic images. Each functional takes the same structure, which r²SCAN+rVV10 in our DFT code relaxed, mostly from a learned potential's proposal. Each element's binding energies are tied to one measured line, so the functionals' agreement on their size shows little, and it's their changes between members that test them. The runs have a frozen core, and on our test molecules r²SCAN's 2p shifts of Al, Si, P and S were on average 6 to 7% larger than all-electron PySCF's, by up to 0.6 eV, and some metals' were off by as large a share or more. A small shift whose initial- and final-state parts nearly cancel can be off by a larger one. A member with unlike atoms of an element gives the sort that its note names. Unless the quantity names an element, that atom can be of another element from one member to the next, as the one that binds comes first. Outside metals each face has its own zero, its vacuum level, so a change of binding energy between faces includes that of their potentials, and spectra wouldn't show it as it stands. Members can differ in their site and coverage, and their own records have the known errors."], "members": [{"member": "Mo(110), with half a layer of O in threefold hollows (2×1)", "note": "2p3/2 of Cl, bonded to 3 Mo of the surface; counted from free Si(nPr)Cl3's Cl bonded to Si; its sort is unchecked against measurements", "r²SCAN": -1.95, "RPBE": -2.0, "PBEsol": -1.77}, {"member": "Ru(0001), with a quarter layer of O in hcp hollows (2×2)", "note": "2p3/2 of Cl, bonded to 3 Ru of the surface; counted from free Si(nPr)Cl3's Cl bonded to Si; its sort is unchecked against measurements", "r²SCAN": -2.47, "RPBE": -2.48, "PBEsol": -2.2}], "agreement": {"margin": 0.1, "all methods": {"on_each_member's_sign": {"agree": 2, "disagree": 0}, "on_each_pair's_order": {"agree": 1, "disagree": 0}}, "RPBE against r²SCAN": {"on_each_member's_sign": {"agree": 2, "disagree": 0}, "on_each_pair's_order": {"agree": 1, "disagree": 0}, "mean_difference": -0.03, "mean_absolute_difference_as_percent_of_the_mean_size": 1.4, "mean_absolute_difference_in_changes_between_members_as_percent_of_their_mean_size": 7.7}, "PBEsol against r²SCAN": {"on_each_member's_sign": {"agree": 2, "disagree": 0}, "on_each_pair's_order": {"agree": 1, "disagree": 0}, "mean_difference": 0.225, "mean_absolute_difference_as_percent_of_the_mean_size": 10.2, "mean_absolute_difference_in_changes_between_members_as_percent_of_their_mean_size": 17.3}}}, {"quantity": "C 1s binding energy from the Fermi level, in eV", "methods_and_checks": ["Plane-wave PAW DFT in VASP 6.6.1, as the difference of total energies with and without a core hole, corrected on a surface for the hole's periodic images. Each functional takes the same structure, which r²SCAN+rVV10 in our DFT code relaxed, mostly from a learned potential's proposal. Each element's binding energies are tied to one measured line, so the functionals' agreement on their size shows little, and it's their changes between members that test them. The runs have a frozen core, and on our test molecules r²SCAN's 2p shifts of Al, Si, P and S were on average 6 to 7% larger than all-electron PySCF's, by up to 0.6 eV, and some metals' were off by as large a share or more. A small shift whose initial- and final-state parts nearly cancel can be off by a larger one. A member with unlike atoms of an element gives the sort that its note names. Unless the quantity names an element, that atom can be of another element from one member to the next, as the one that binds comes first. Outside metals each face has its own zero, its vacuum level, so a change of binding energy between faces includes that of their potentials, and spectra wouldn't show it as it stands. Members can differ in their site and coverage, and their own records have the known errors."], "members": [{"member": "Mo(110), with half a layer of O in threefold hollows (2×1)", "note": "1s of C in C3H7Cl2Si, bonded to 2 H, C and Si; its sort is unchecked against measurements", "r²SCAN": 284.48, "RPBE": 284.56, "PBEsol": 284.53}, {"member": "Ru(0001), with a quarter layer of O in hcp hollows (2×2)", "note": "1s of C in C3H7ClSi, bonded to 2 H, C and Si; its sort is unchecked against measurements", "r²SCAN": 283.63, "RPBE": 283.75, "PBEsol": 283.79}], "agreement": {"margin": 0.1, "all methods": {"on_each_member's_sign": {"agree": 2, "disagree": 0}, "on_each_pair's_order": {"agree": 1, "disagree": 0}}, "RPBE against r²SCAN": {"on_each_member's_sign": {"agree": 2, "disagree": 0}, "on_each_pair's_order": {"agree": 1, "disagree": 0}, "mean_difference": 0.1, "mean_absolute_difference_as_percent_of_the_mean_size": 0.0, "mean_absolute_difference_in_changes_between_members_as_percent_of_their_mean_size": 4.7}, "PBEsol against r²SCAN": {"on_each_member's_sign": {"agree": 2, "disagree": 0}, "on_each_pair's_order": {"agree": 1, "disagree": 0}, "mean_difference": 0.105, "mean_absolute_difference_as_percent_of_the_mean_size": 0.0, "mean_absolute_difference_in_changes_between_members_as_percent_of_their_mean_size": 12.9}}}, {"quantity": "shift from free Si(nPr)Cl3's C bonded to 2 H, C and Si, in eV", "methods_and_checks": ["Plane-wave PAW DFT in VASP 6.6.1, as the difference of total energies with and without a core hole, corrected on a surface for the hole's periodic images. Each functional takes the same structure, which r²SCAN+rVV10 in our DFT code relaxed, mostly from a learned potential's proposal. Each element's binding energies are tied to one measured line, so the functionals' agreement on their size shows little, and it's their changes between members that test them. The runs have a frozen core, and on our test molecules r²SCAN's 2p shifts of Al, Si, P and S were on average 6 to 7% larger than all-electron PySCF's, by up to 0.6 eV, and some metals' were off by as large a share or more. A small shift whose initial- and final-state parts nearly cancel can be off by a larger one. A member with unlike atoms of an element gives the sort that its note names. Unless the quantity names an element, that atom can be of another element from one member to the next, as the one that binds comes first. Outside metals each face has its own zero, its vacuum level, so a change of binding energy between faces includes that of their potentials, and spectra wouldn't show it as it stands. Members can differ in their site and coverage, and their own records have the known errors."], "members": [{"member": "Mo(110), with half a layer of O in threefold hollows (2×1)", "note": "1s of C in C3H7Cl2Si, bonded to 2 H, C and Si; counted from free Si(nPr)Cl3's C bonded to 2 H, C and Si; its sort is unchecked against measurements", "r²SCAN": -1.04, "RPBE": -1.1, "PBEsol": -1.01}, {"member": "Ru(0001), with a quarter layer of O in hcp hollows (2×2)", "note": "1s of C in C3H7ClSi, bonded to 2 H, C and Si; counted from free Si(nPr)Cl3's C bonded to 2 H, C and Si; its sort is unchecked against measurements", "r²SCAN": -1.76, "RPBE": -1.78, "PBEsol": -1.61}], "agreement": {"margin": 0.1, "all methods": {"on_each_member's_sign": {"agree": 2, "disagree": 0}, "on_each_pair's_order": {"agree": 1, "disagree": 0}}, "RPBE against r²SCAN": {"on_each_member's_sign": {"agree": 2, "disagree": 0}, "on_each_pair's_order": {"agree": 1, "disagree": 0}, "mean_difference": -0.04, "mean_absolute_difference_as_percent_of_the_mean_size": 2.9, "mean_absolute_difference_in_changes_between_members_as_percent_of_their_mean_size": 5.6}, "PBEsol against r²SCAN": {"on_each_member's_sign": {"agree": 2, "disagree": 0}, "on_each_pair's_order": {"agree": 1, "disagree": 0}, "mean_difference": 0.09, "mean_absolute_difference_as_percent_of_the_mean_size": 6.4, "mean_absolute_difference_in_changes_between_members_as_percent_of_their_mean_size": 16.7}}}, {"quantity": "shift from free Si(nPr)Cl3's C bonded to 2 H and 2 C, in eV", "methods_and_checks": ["Plane-wave PAW DFT in VASP 6.6.1, as the difference of total energies with and without a core hole, corrected on a surface for the hole's periodic images. Each functional takes the same structure, which r²SCAN+rVV10 in our DFT code relaxed, mostly from a learned potential's proposal. Each element's binding energies are tied to one measured line, so the functionals' agreement on their size shows little, and it's their changes between members that test them. The runs have a frozen core, and on our test molecules r²SCAN's 2p shifts of Al, Si, P and S were on average 6 to 7% larger than all-electron PySCF's, by up to 0.6 eV, and some metals' were off by as large a share or more. A small shift whose initial- and final-state parts nearly cancel can be off by a larger one. A member with unlike atoms of an element gives the sort that its note names. Unless the quantity names an element, that atom can be of another element from one member to the next, as the one that binds comes first. Outside metals each face has its own zero, its vacuum level, so a change of binding energy between faces includes that of their potentials, and spectra wouldn't show it as it stands. Members can differ in their site and coverage, and their own records have the known errors."], "members": [{"member": "Mo(110), with half a layer of O in threefold hollows (2×1)", "note": "1s of C in C3H7Cl2Si, bonded to 2 H and 2 C; counted from free Si(nPr)Cl3's C bonded to 2 H and 2 C; its sort is unchecked against measurements", "r²SCAN": -1.29, "RPBE": -1.36, "PBEsol": -1.29}, {"member": "Ru(0001), with a quarter layer of O in hcp hollows (2×2)", "note": "1s of C in C3H7ClSi, bonded to 2 H and 2 C; counted from free Si(nPr)Cl3's C bonded to 2 H and 2 C; its sort is unchecked against measurements", "r²SCAN": -1.47, "RPBE": -1.48, "PBEsol": -1.31}], "agreement": {"margin": 0.1, "all methods": {"on_each_member's_sign": {"agree": 2, "disagree": 0}, "on_each_pair's_order": {"agree": 0, "disagree": 0, "too_close_to_tell": 1}}, "RPBE against r²SCAN": {"on_each_member's_sign": {"agree": 2, "disagree": 0}, "on_each_pair's_order": {"agree": 1, "disagree": 0}, "mean_difference": -0.04, "mean_absolute_difference_as_percent_of_the_mean_size": 2.9, "mean_absolute_difference_in_changes_between_members_as_percent_of_their_mean_size": 33.3}, "PBEsol against r²SCAN": {"on_each_member's_sign": {"agree": 2, "disagree": 0}, "on_each_pair's_order": {"agree": 0, "disagree": 0, "too_close_to_tell": 1}, "mean_difference": 0.08, "mean_absolute_difference_as_percent_of_the_mean_size": 5.8, "mean_absolute_difference_in_changes_between_members_as_percent_of_their_mean_size": 88.9}}}, {"quantity": "shift from free Si(nPr)Cl3's C bonded to 3 H and C, in eV", "methods_and_checks": ["Plane-wave PAW DFT in VASP 6.6.1, as the difference of total energies with and without a core hole, corrected on a surface for the hole's periodic images. Each functional takes the same structure, which r²SCAN+rVV10 in our DFT code relaxed, mostly from a learned potential's proposal. Each element's binding energies are tied to one measured line, so the functionals' agreement on their size shows little, and it's their changes between members that test them. The runs have a frozen core, and on our test molecules r²SCAN's 2p shifts of Al, Si, P and S were on average 6 to 7% larger than all-electron PySCF's, by up to 0.6 eV, and some metals' were off by as large a share or more. A small shift whose initial- and final-state parts nearly cancel can be off by a larger one. A member with unlike atoms of an element gives the sort that its note names. Unless the quantity names an element, that atom can be of another element from one member to the next, as the one that binds comes first. Outside metals each face has its own zero, its vacuum level, so a change of binding energy between faces includes that of their potentials, and spectra wouldn't show it as it stands. Members can differ in their site and coverage, and their own records have the known errors."], "members": [{"member": "Mo(110), with half a layer of O in threefold hollows (2×1)", "note": "1s of C in C3H7Cl2Si, bonded to 3 H and C; counted from free Si(nPr)Cl3's C bonded to 3 H and C; its sort is unchecked against measurements", "r²SCAN": -1.17, "RPBE": -1.23, "PBEsol": -1.17}, {"member": "Ru(0001), with a quarter layer of O in hcp hollows (2×2)", "note": "1s of C in C3H7ClSi, bonded to 3 H and C; counted from free Si(nPr)Cl3's C bonded to 3 H and C; its own record has a doubt; its sort is unchecked against measurements. With a hole in every cell the work function is under 2 eV, so the species probably draws too many electrons.", "r²SCAN": -0.99, "RPBE": -0.88, "PBEsol": -0.77}], "agreement": {"margin": 0.1, "all methods": {"on_each_member's_sign": {"agree": 2, "disagree": 0}, "on_each_pair's_order": {"agree": 1, "disagree": 0}}, "RPBE against r²SCAN": {"on_each_member's_sign": {"agree": 2, "disagree": 0}, "on_each_pair's_order": {"agree": 1, "disagree": 0}, "mean_difference": 0.025, "mean_absolute_difference_as_percent_of_the_mean_size": 7.9, "mean_absolute_difference_in_changes_between_members_as_percent_of_their_mean_size": 94.4}, "PBEsol against r²SCAN": {"on_each_member's_sign": {"agree": 2, "disagree": 0}, "on_each_pair's_order": {"agree": 1, "disagree": 0}, "mean_difference": 0.11, "mean_absolute_difference_as_percent_of_the_mean_size": 10.2, "mean_absolute_difference_in_changes_between_members_as_percent_of_their_mean_size": 122.2}}}, {"quantity": "shift from the substrate's own line, of a surface atom that the species has changed, in eV", "methods_and_checks": ["Plane-wave PAW DFT in VASP 6.6.1, as the difference of total energies with and without a core hole, corrected on a surface for the hole's periodic images. Each functional takes the same structure, which r²SCAN+rVV10 in our DFT code relaxed, mostly from a learned potential's proposal. Each element's binding energies are tied to one measured line, so the functionals' agreement on their size shows little, and it's their changes between members that test them. The runs have a frozen core, and on our test molecules r²SCAN's 2p shifts of Al, Si, P and S were on average 6 to 7% larger than all-electron PySCF's, by up to 0.6 eV, and some metals' were off by as large a share or more. A small shift whose initial- and final-state parts nearly cancel can be off by a larger one. A member with unlike atoms of an element gives the sort that its note names. Unless the quantity names an element, that atom can be of another element from one member to the next, as the one that binds comes first. Outside metals each face has its own zero, its vacuum level, so a change of binding energy between faces includes that of their potentials, and spectra wouldn't show it as it stands. Members can differ in their site and coverage, and their own records have the known errors."], "members": [{"member": "Mo(110), with half a layer of O in threefold hollows (2×1)", "note": "3d5/2 of surface Mo bonded to O and 10 Mo, and to Cl of the species; its sort is unchecked against measurements", "r²SCAN": 0.21, "RPBE": 0.16, "PBEsol": 0.16}, {"member": "Ru(0001), with a quarter layer of O in hcp hollows (2×2)", "note": "3d5/2 of surface Ru bonded to 9 Ru, and to Si of the species; its sort is unchecked against measurements", "r²SCAN": -0.32, "RPBE": -0.31, "PBEsol": -0.33}], "agreement": {"margin": 0.1, "all methods": {"on_each_member's_sign": {"agree": 2, "disagree": 0}, "on_each_pair's_order": {"agree": 1, "disagree": 0}}, "RPBE against r²SCAN": {"on_each_member's_sign": {"agree": 2, "disagree": 0}, "on_each_pair's_order": {"agree": 1, "disagree": 0}, "mean_difference": -0.02, "mean_absolute_difference_as_percent_of_the_mean_size": 11.3, "mean_absolute_difference_in_changes_between_members_as_percent_of_their_mean_size": 11.3}, "PBEsol against r²SCAN": {"on_each_member's_sign": {"agree": 2, "disagree": 0}, "on_each_pair's_order": {"agree": 1, "disagree": 0}, "mean_difference": -0.03, "mean_absolute_difference_as_percent_of_the_mean_size": 11.3, "mean_absolute_difference_in_changes_between_members_as_percent_of_their_mean_size": 7.5}}}]}